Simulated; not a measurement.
{"formula": "MnPd8Cu2", "space_group": "C2/m", "property": "altermagnetism and spin splitting", "method": {"name": "r²SCAN", "program": "dft", "known_error": "Its classing of a given order agreed with a second analysis for all 137 antiferromagnets in our tests, so it is as sure as the calculated order and structure."}, "notes": ["The remaining notes are on the crystal's structure and ground state.", "r²SCAN can give a metal moments that are too large, or that the real one lacks, and can choose the wrong order."], "values": {"is_altermagnet": false, "largest_spin_moment_within_a_sphere_μB": 4.17}, "structure": {"cell": {"a": 13.797, "b": 3.874, "c": 6.161, "beta": 106.72}, "sites": [["Mn", "2a", 0, 0, 0], ["Pd", "4i", 0.096, 0, 0.4573], ["Pd", "4i", 0.1821, 0, 0.9153], ["Pd", "4i", 0.3595, 0, 0.806], ["Pd", "4i", 0.4529, 0, 0.2698], ["Cu", "4i", 0.2729, 0, 0.3639]], "relaxed_in": "r²SCAN", "starting_structure": "a calculated one from the Alexandria database"}, "ground_state": {"method": "r²SCAN", "program": "dft", "energy_above_hull_meV_per_atom": 14, "magnetic_order": "antiferromagnetic"}, "notes_on_the_results": {"notes": ["In the calculated order, spins are parallel out to 3.87 Å, and opposed in all of the Mn–Mn pairs at 6.16 Å and in all at 7.17 Å. The real crystal's pattern can be another.", "It isn't an altermagnet, since a translation takes one spin's atoms to the other's, which makes the two spins' bands the same at every k-point. None of the orders that were searched is one."]}}